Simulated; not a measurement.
{"series": "The ions of TaCl₂₋ₙ(OEt)ₙ, in the gas", "what_changes": "the number of Cl ligands that OEt replaces, n", "about": "These values are gathered from the members' own records, and the series may have further members that aren't given here. A pair of members is compared in the methods that have both. The methods disagree on it if two put it in opposite orders, each by more than any stated margin, and it's otherwise too close to tell if one is within that margin. Signs are counted likewise. A percentage is null where the mean size is within the margin. Agreement between methods doesn't show that they're right.", "quantities": [{"quantity": "the vertical ionisation energy, in eV", "methods_and_checks": ["Single points in PySCF, in a triple-zeta basis with diffuse functions (quadruple zeta for CCSD(T)), on ωB97X-D3(BJ) structures, with a shared spin–orbit shift and, unless the value is vertical, zero-point energy. A member may never have been made. The check that follows covers only the members that are marked as within it. On 24 measured vertical ionisation energies of transition metals' compounds (d⁰ and d¹⁰ halides and oxides, metallocenes and two carbonyls), ωB97M-V is off by a mean of 0.22 eV (2.3%), which passes the limit of 5% that was set beforehand, as do its trends."], "members": [{"member": "TaCl2", "note": "The methods disagree on the spin of TaCl2: the doublet is lower in ωB97M-V, by up to 0.03 eV. The relaxed TaCl2 is taken as the quartet in every method.", "ωB97M-V": 8.09, "PBE0-D3(BJ)": 8.14, "r²SCAN-D4": 8.08, "B2GP-PLYP-D3(BJ)": 8.01, "CCSD(T)": 8.09}, {"member": "TaCl(OEt)", "note": "The methods disagree on the spin of TaCl(OEt): the quartet is lower in PBE0-D3(BJ) and r²SCAN-D4, by up to 0.14 eV. The relaxed TaCl(OEt) is taken as the doublet in every method. In ωB97M-V, TaCl(OEt) is a mixture of spins (⟨S²⟩ is 0.96, against 0.75 for a pure doublet), and no energy is corrected for that.", "ωB97M-V": 7.49, "PBE0-D3(BJ)": 7.24, "r²SCAN-D4": 7.26, "B2GP-PLYP-D3(BJ)": 7.23, "CCSD(T)": 7.36}, {"member": "Ta(OEt)2", "note": "The methods disagree on the spin of Ta(OEt)2: the quartet is lower in PBE0-D3(BJ), by up to 0.06 eV. The relaxed Ta(OEt)2 is taken as the doublet in every method.", "ωB97M-V": 6.85, "PBE0-D3(BJ)": 6.48, "r²SCAN-D4": 6.54, "B2GP-PLYP-D3(BJ)": 6.62, "CCSD(T)": 6.72}], "agreement": {"margin": 0.05, "all methods": {"on_each_member's_sign": {"agree": 3, "disagree": 0}, "on_each_pair's_order": {"agree": 3, "disagree": 0}}, "PBE0-D3(BJ) against ωB97M-V": {"on_each_member's_sign": {"agree": 3, "disagree": 0}, "on_each_pair's_order": {"agree": 3, "disagree": 0}, "mean_difference": -0.19, "mean_absolute_difference_as_percent_of_the_mean_size": 3.0, "mean_absolute_difference_in_changes_between_members_as_percent_of_their_mean_size": 33.9}, "r²SCAN-D4 against ωB97M-V": {"on_each_member's_sign": {"agree": 3, "disagree": 0}, "on_each_pair's_order": {"agree": 3, "disagree": 0}, "mean_difference": -0.183, "mean_absolute_difference_as_percent_of_the_mean_size": 2.5, "mean_absolute_difference_in_changes_between_members_as_percent_of_their_mean_size": 24.2}, "B2GP-PLYP-D3(BJ) against ωB97M-V": {"on_each_member's_sign": {"agree": 3, "disagree": 0}, "on_each_pair's_order": {"agree": 3, "disagree": 0}, "mean_difference": -0.19, "mean_absolute_difference_as_percent_of_the_mean_size": 2.5, "mean_absolute_difference_in_changes_between_members_as_percent_of_their_mean_size": 14.5}, "CCSD(T) against ωB97M-V": {"on_each_member's_sign": {"agree": 3, "disagree": 0}, "on_each_pair's_order": {"agree": 3, "disagree": 0}, "mean_difference": -0.0867, "mean_absolute_difference_as_percent_of_the_mean_size": 1.2, "mean_absolute_difference_in_changes_between_members_as_percent_of_their_mean_size": 10.5}}}, {"quantity": "the adiabatic ionisation energy, in eV", "methods_and_checks": ["Single points in PySCF, in a triple-zeta basis with diffuse functions (quadruple zeta for CCSD(T)), on ωB97X-D3(BJ) structures, with a shared spin–orbit shift and, unless the value is vertical, zero-point energy. A member may never have been made. Each ion has the lowest form that any start reached. Other isomers weren't searched for, and may lie lower. The check that follows covers only the members that are marked as within it. On 23 measured adiabatic ionisation energies of transition metals' compounds (small oxides, carbonyls, Cp compounds and three monofluorides), ωB97M-V is off by a mean of 0.22 eV (2.9%), which passes the limit of 5% that was set beforehand, as do its trends."], "members": [{"member": "TaCl2", "note": "The methods disagree on the spin of TaCl2: the doublet is lower in ωB97M-V, by up to 0.03 eV. The relaxed TaCl2 is taken as the quartet in every method.", "ωB97M-V": 7.72, "PBE0-D3(BJ)": 7.76, "r²SCAN-D4": 7.7, "B2GP-PLYP-D3(BJ)": 7.7, "CCSD(T)": 7.82}, {"member": "TaCl(OEt)", "note": "The methods disagree on the spin of TaCl(OEt): the quartet is lower in PBE0-D3(BJ) and r²SCAN-D4, by up to 0.14 eV. The relaxed TaCl(OEt) is taken as the doublet in every method. In ωB97M-V, TaCl(OEt) is a mixture of spins (⟨S²⟩ is 0.96, against 0.75 for a pure doublet), and no energy is corrected for that. Its own record has more doubts.", "ωB97M-V": 7.2, "PBE0-D3(BJ)": 6.96, "r²SCAN-D4": 6.96, "B2GP-PLYP-D3(BJ)": 7.01, "CCSD(T)": 7.17}, {"member": "Ta(OEt)2", "note": "The methods disagree on the spin of Ta(OEt)2: the quartet is lower in PBE0-D3(BJ), by up to 0.06 eV. The relaxed Ta(OEt)2 is taken as the doublet in every method. The triplet of Ta(OEt)2⁺ lies too close to its singlet to be sure of its spin. Its own record has more doubts.", "ωB97M-V": 6.52, "PBE0-D3(BJ)": 6.3, "r²SCAN-D4": 6.34, "B2GP-PLYP-D3(BJ)": 6.45, "CCSD(T)": 6.55}], "agreement": {"margin": 0.05, "all methods": {"on_each_member's_sign": {"agree": 3, "disagree": 0}, "on_each_pair's_order": {"agree": 3, "disagree": 0}}, "PBE0-D3(BJ) against ωB97M-V": {"on_each_member's_sign": {"agree": 3, "disagree": 0}, "on_each_pair's_order": {"agree": 3, "disagree": 0}, "mean_difference": -0.14, "mean_absolute_difference_as_percent_of_the_mean_size": 2.3, "mean_absolute_difference_in_changes_between_members_as_percent_of_their_mean_size": 23.3}, "r²SCAN-D4 against ωB97M-V": {"on_each_member's_sign": {"agree": 3, "disagree": 0}, "on_each_pair's_order": {"agree": 3, "disagree": 0}, "mean_difference": -0.147, "mean_absolute_difference_as_percent_of_the_mean_size": 2.1, "mean_absolute_difference_in_changes_between_members_as_percent_of_their_mean_size": 18.3}, "B2GP-PLYP-D3(BJ) against ωB97M-V": {"on_each_member's_sign": {"agree": 3, "disagree": 0}, "on_each_pair's_order": {"agree": 3, "disagree": 0}, "mean_difference": -0.0933, "mean_absolute_difference_as_percent_of_the_mean_size": 1.3, "mean_absolute_difference_in_changes_between_members_as_percent_of_their_mean_size": 14.2}, "CCSD(T) against ωB97M-V": {"on_each_member's_sign": {"agree": 3, "disagree": 0}, "on_each_pair's_order": {"agree": 3, "disagree": 0}, "mean_difference": 0.0333, "mean_absolute_difference_as_percent_of_the_mean_size": 0.7, "mean_absolute_difference_in_changes_between_members_as_percent_of_their_mean_size": 10.8}}}, {"quantity": "the adiabatic electron affinity, in eV", "methods_and_checks": ["Single points in PySCF, in a triple-zeta basis with diffuse functions (quadruple zeta for CCSD(T)), on ωB97X-D3(BJ) structures, with a shared spin–orbit shift and, unless the value is vertical, zero-point energy. A member may never have been made. Each ion has the lowest form that any start reached. Other isomers weren't searched for, and may lie lower. The check that follows covers only the members that are marked as within it. On 36 measured adiabatic electron affinities of transition metals' compounds (mostly oxides and carbonyls, with only two halides), ωB97M-V is off by a mean of 0.20 eV (9.8%), which passes the limit of 12% that was set beforehand, as do its trends."], "members": [{"member": "TaCl2", "note": "The methods disagree on the spin of TaCl2: the doublet is lower in ωB97M-V, by up to 0.03 eV. The relaxed TaCl2 is taken as the quartet in every method. The methods disagree on the spin of TaCl2⁻: the singlet is lower in r²SCAN-D4, by up to 0.10 eV. The relaxed TaCl2⁻ is taken as the triplet in every method.", "ωB97M-V": 1.7, "PBE0-D3(BJ)": 1.34, "r²SCAN-D4": 1.2, "B2GP-PLYP-D3(BJ)": 1.56, "CCSD(T)": 1.62}, {"member": "TaCl(OEt)", "note": "The methods disagree on the spin of TaCl(OEt): the quartet is lower in PBE0-D3(BJ) and r²SCAN-D4, by up to 0.14 eV. The relaxed TaCl(OEt) is taken as the doublet in every method. The methods disagree on the spin of TaCl(OEt)⁻: the singlet is lower in r²SCAN-D4, by up to 0.10 eV. The relaxed TaCl(OEt)⁻ is taken as the triplet in every method. Its own record has more doubts.", "ωB97M-V": 0.83, "PBE0-D3(BJ)": 0.81, "r²SCAN-D4": 0.61, "B2GP-PLYP-D3(BJ)": 0.84, "CCSD(T)": 0.91}, {"member": "Ta(OEt)2", "note": "The methods disagree on the spin of Ta(OEt)2: the quartet is lower in PBE0-D3(BJ), by up to 0.06 eV. The relaxed Ta(OEt)2 is taken as the doublet in every method. The methods disagree on the spin of Ta(OEt)2⁻: the singlet is lower in r²SCAN-D4, by up to 0.07 eV. The relaxed Ta(OEt)2⁻ is taken as the triplet in every method. Its own record has more doubts.", "ωB97M-V": 0.29, "PBE0-D3(BJ)": 0.41, "r²SCAN-D4": 0.2, "B2GP-PLYP-D3(BJ)": 0.22, "CCSD(T)": 0.37}], "agreement": {"margin": 0.05, "all methods": {"on_each_member's_sign": {"agree": 3, "disagree": 0}, "on_each_pair's_order": {"agree": 3, "disagree": 0}}, "PBE0-D3(BJ) against ωB97M-V": {"on_each_member's_sign": {"agree": 3, "disagree": 0}, "on_each_pair's_order": {"agree": 3, "disagree": 0}, "mean_difference": -0.0867, "mean_absolute_difference_as_percent_of_the_mean_size": 17.7, "mean_absolute_difference_in_changes_between_members_as_percent_of_their_mean_size": 34.0}, "r²SCAN-D4 against ωB97M-V": {"on_each_member's_sign": {"agree": 3, "disagree": 0}, "on_each_pair's_order": {"agree": 3, "disagree": 0}, "mean_difference": -0.27, "mean_absolute_difference_as_percent_of_the_mean_size": 28.7, "mean_absolute_difference_in_changes_between_members_as_percent_of_their_mean_size": 29.1}, "B2GP-PLYP-D3(BJ) against ωB97M-V": {"on_each_member's_sign": {"agree": 3, "disagree": 0}, "on_each_pair's_order": {"agree": 3, "disagree": 0}, "mean_difference": -0.0667, "mean_absolute_difference_as_percent_of_the_mean_size": 7.8, "mean_absolute_difference_in_changes_between_members_as_percent_of_their_mean_size": 10.6}, "CCSD(T) against ωB97M-V": {"on_each_member's_sign": {"agree": 3, "disagree": 0}, "on_each_pair's_order": {"agree": 3, "disagree": 0}, "mean_difference": 0.0267, "mean_absolute_difference_as_percent_of_the_mean_size": 8.5, "mean_absolute_difference_in_changes_between_members_as_percent_of_their_mean_size": 11.3}}}, {"quantity": "the peak of the total cross section for ionisation by electrons, in Å²", "methods_and_checks": ["The binary-encounter-Bethe (BEB) model, on PySCF's Hartree–Fock orbitals with its threshold moved to DFT's ionisation energy, or on G₀W₀'s levels from ωB97X-D3(BJ). Both have core potentials beyond Ne. On 1 measured peak cross section of a transition metal's compound, BEB on Hartree–Fock's levels is off by 0.30 Å² (2.0%), but that is too few to judge."], "members": [{"member": "TaCl2", "note": "The methods disagree on the spin of TaCl2: the doublet is lower in ωB97M-V, by up to 0.03 eV. The relaxed TaCl2 is taken as the quartet in every method.", "BEB on Hartree–Fock's levels": 11.5, "BEB on G₀W₀'s levels": 12.5}, {"member": "TaCl(OEt)", "note": "The methods disagree on the spin of TaCl(OEt): the quartet is lower in PBE0-D3(BJ) and r²SCAN-D4, by up to 0.14 eV. The relaxed TaCl(OEt) is taken as the doublet in every method. In ωB97M-V, TaCl(OEt) is a mixture of spins (⟨S²⟩ is 0.96, against 0.75 for a pure doublet), and no energy is corrected for that.", "BEB on Hartree–Fock's levels": 14.8, "BEB on G₀W₀'s levels": 16.9}, {"member": "Ta(OEt)2", "note": "The methods disagree on the spin of Ta(OEt)2: the quartet is lower in PBE0-D3(BJ), by up to 0.06 eV. The relaxed Ta(OEt)2 is taken as the doublet in every method.", "BEB on Hartree–Fock's levels": 18.8, "BEB on G₀W₀'s levels": 21.8}], "agreement": {"BEB on G₀W₀'s levels against BEB on Hartree–Fock's levels": {"on_each_member's_sign": {"agree": 3, "disagree": 0}, "on_each_pair's_order": {"agree": 3, "disagree": 0}, "mean_difference": 2.03, "mean_absolute_difference_as_percent_of_the_mean_size": 13.5, "mean_absolute_difference_in_changes_between_members_as_percent_of_their_mean_size": 27.4}}}, {"quantity": "the mean static electronic polarisability, in Å³", "methods_and_checks": ["ωB97M-V without its VV10 term, in PySCF, with all electrons in x2c-TZVPPall and diffuse functions. The polarisability is the electronic part alone, from the dipole in small static fields. The check that follows covers only the members that are marked as within it. On 16 measured polarisabilities (of hydrides, halides, three metallocenes and OsO4), ωB97M-V is off by a mean of 0.31 Å³ (3.6%), which passes the limit of 6% that was set beforehand, as do its trends."], "members": [{"member": "TaCl2", "note": "The methods disagree on the spin of TaCl2: the doublet is lower in ωB97M-V, by up to 0.03 eV. The relaxed TaCl2 is taken as the quartet in every method.", "ωB97M-V": 11.2}, {"member": "TaCl(OEt)", "note": "The methods disagree on the spin of TaCl(OEt): the quartet is lower in PBE0-D3(BJ) and r²SCAN-D4, by up to 0.14 eV. The relaxed TaCl(OEt) is taken as the doublet in every method. In ωB97M-V, TaCl(OEt) is a mixture of spins (⟨S²⟩ is 0.96, against 0.75 for a pure doublet), and no energy is corrected for that.", "ωB97M-V": 14.9}, {"member": "Ta(OEt)2", "note": "The methods disagree on the spin of Ta(OEt)2: the quartet is lower in PBE0-D3(BJ), by up to 0.06 eV. The relaxed Ta(OEt)2 is taken as the doublet in every method.", "ωB97M-V": 18.5}]}]}